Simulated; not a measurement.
{"formula": "Na2Sc2TiS6", "space_group": "C2/m", "property": "orbital make-up of the electronic states", "method": {"name": "r²SCAN, with Löwdin's projections of the states", "program": "our DFT code", "known_error": "In our tests on 61 crystals, our DFT code and VASP agreed within 0.05 eV on a centre and 1 point on a share nine times in ten, but another choice of orbitals often changes a share by 10 to 60% of itself, and typically moves a centre by 0.1 eV, or by 0.3 for an early metal's d and 0.7 for a metal's p."}, "notes": ["Our DFT code projects the states on free atoms' orbitals, made orthogonal by Löwdin's method, and our own script averages over energy, so counts and shares are approximate.", "A shell's centre is the mean energy of the middle 80% of its filled states, over all its element's atoms, and its marks are the means around their 10% and 90% points. Its count includes its share of the bonds, so a formally empty shell has one too.", "Energies are from the valence-band top, and states are counted down to −17 eV. A shell may have gaps between its marks, so its centre is a mean and needn't be a level. Weight in a distant band can pull a mark far out, and the centre too.", "The shares of the highest filled and the lowest empty state are means over any states that are degenerate with them. Those within 0.3 eV can differ, since a flatter band nearby can outweigh that state.", "The rest of the states lies in shells that aren't named, such as most elements' outer s, or in no orbital, as between the atoms. Most metals' empty p shells aren't projected on, so their neighbours' counts and shares take in part of that weight.", "The d shell of Sc is wide enough to take in part of the neighbours' states, so its weight in the filled states can be too high.", "The remaining notes are on the crystal's structure and ground state.", "The gap in r²SCAN is typically 20 to 30% too narrow, by our tests."], "structure": {"cell": {"a": 6.355, "b": 10.924, "c": 7.009, "beta": 107.79}, "sites": [["Na", "4g", 0, 0.1697, 0], ["Sc", "4h", 0, 0.3331, 0.5], ["Ti", "2c", 0, 0, 0.5], ["S", "4i", 0.2467, 0, 0.2905], ["S", "8j", 0.2311, 0.1598, 0.711]], "relaxed_in": "r²SCAN", "starting_structure": "a calculated one from the Alexandria database"}, "values": {"filled_shells": {"Sc 3d": {"electrons_per_atom": 1.6, "centre_eV": null, "lower_mark_eV": null, "upper_mark_eV": -1.3}, "Ti 3d": {"electrons_per_atom": 2.5, "centre_eV": null, "lower_mark_eV": null, "upper_mark_eV": -1.8}, "S 3p": {"electrons_per_atom": 4.8, "centre_eV": -2.25, "lower_mark_eV": -3.7, "upper_mark_eV": -0.9}}, "shares_within_0.3_eV_of_the_valence_band_top_percent": {"S 3p": 94, "Sc 3d": 2, "Ti 3d": 2, "the rest": 1}, "shares_within_0.3_eV_of_the_conduction_band_bottom_percent": {"Ti 3d": 74, "S 3p": 12, "Sc 3d": 10, "the rest": 5}, "shares_of_the_highest_filled_state_percent": {"S 3p": 98, "the rest": 1}, "shares_of_the_lowest_empty_state_percent": {"Ti 3d": 67, "Sc 3d": 16, "S 3p": 10, "the rest": 7}}, "ground_state": {"method": "r²SCAN", "program": "our DFT code", "energy_above_hull_meV_per_atom": 18, "magnetic_order": "none"}, "notes_on_the_results": {"notes": ["Part of Sc 3d lies far down, among the s bands, which pull its lower mark down to −9.4 eV, and can pull its centre too, which comes out at −2.81 eV, so neither is given as a value.", "Part of Ti 3d lies far down, among the s bands, which pull its lower mark down to −7.1 eV, and can pull its centre too, which comes out at −2.83 eV, so neither is given as a value."]}, "run_times": {"this_property": ["Our DFT code, r²SCAN single point with density of states (11 atoms, 100 k-points, 1,089-point k-mesh for the density of states): 47 s on 16 vCPUs (Intel Xeon)."]}}